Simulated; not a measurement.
{"film": "CuAl", "face": "η₂-CuAl(001)", "precursor": "[CuI]3", "co_reactants": ["AlH(CH3)2"], "about": "A calculated cycle of thermal atomic layer deposition (ALD), in growth on one face of the film itself, so it says nothing of nucleation on another material. Its values are calculated, and use a measurement only where they say so. The precursor and the process may never have been tried, and volatility wasn't calculated. * marks an adsorbed species, (g) a gas and (s) a solid. Formulas show which atoms are joined, and no multiple bonds.", "caveat": "In rev-vdW-DF2's tests of this slab with Cl, CO and an adatom, a finer k-mesh than the energies' moved an energy of adsorption by up to 0.02 eV (1.6%), a wider cell (where the site was the same) by 0.01 eV (1.1%), and more held layers by 0.05 eV (3.6%), where the percentages are of those energies' mean size. The film is taken to be this form of the crystal, though it may grow in another, or be amorphous.", "series": ["Thermal ALD on η₂-CuAl(001) with AlH(CH3)2, in which the metal's precursor changes", "Thermal ALD on η₂-CuAl(001) from [CuI]3, in which the co-reactant changes", "Thermal ALD from [CuI]3 and AlH(CH3)2, in which the film or its face changes"], "conditions": "[CuI]3 at 10 Pa for 2 s, then AlH(CH3)2 at 100 Pa for 10 s, each followed by 5 s in vacuum. Single CuI units are in equilibrium with larger molecules, which are taken to land as such units with no barrier. Single AlH(CH3)2 units are in equilibrium with larger molecules, which are taken to land as such units with no barrier.", "method": {"slab": "The slab was cut from the crystal at rev-vdW-DF2's lattice (a = 12.064, b = 4.085, c = 6.914 Å), and is 11.3 Å thick, with its lowest 70% of atoms held and Al and Cu outermost. That cell is monoclinic, with β = 124.9°. In rev-vdW-DF2 it had the lowest surface energy of 43 endings of 6 low-index faces that aren't polar, each in its smallest cell, at chemical potentials midway between those of the film's equilibria with its two neighbouring solids.", "dft": "Plane-wave PAW DFT in our DFT code. Each adsorbed fragment and each step was calculated alone on a slab about 11 to 14 Å wide. Learned potentials proposed poses and paths, and rev-vdW-DF2 gave the structures and the adsorbates' harmonic vibrations. r²SCAN+rVV10, optB88-vdW and RPBE are single points on those. optB88-vdW is close kin to rev-vdW-DF2, so their agreement shows little. RPBE has no dispersion, and can leave a molecule unbound on those structures, which acts as a false barrier to its landing, so its kinetics means little for bulky precursors.", "network": "The steps were listed by rule: the loss of each ligand, the scissions of small fragments, chosen transfers of H and of ligands, and the ways to volatile products. A step outside that list may be faster. A metal complex or silane that any of our cycles doses is taken only in the pose in which it lands, even where a step makes it on the face. Some have a form that is lower by 0.2 to about 2 eV, so such a step can be far too slow. No step here joins C* to C2*, which can matter. The co-reactant by itself runs on all this cycle's steps, which depend on the precursor's ligands, so its own deposit, and whether growth counts as self-limited, can differ greatly between cycles on one face.", "rates": "Harmonic transition-state theory, on the adsorbates' own modes less a saddle's lowest, with those under 50 cm⁻¹ raised to that, and ideal gases with their full entropy. There's no tunnelling, and equivalent paths count once. Diffusion and a molecule's landing in its adsorbed state are assumed to have no barrier. An atom joins or leaves a solid, with no barrier, as a bare adatom. On a flat face a lone one usually lies well above the solid, so the last ligand may leave more easily at a real step or island. A metal atom can also do so with one of the face's O, as at a kink, and in a further run with one halogen. Either can give etching, which may or may not be real. Where DFT's layers of a compound film's own elements, or of Al or Zn, gather into islands, atoms also pass straight between those and the solids, which can speed etching as well as growth, though a step's values are a lone adatom's. Other atoms first have to leave theirs.", "simulation": "Our own mean-field rate equations, with 15 sites a nm² and nothing fitted to measurements, ran from the clean face for up to 100 cycles. Residues can go on building up for thousands, so even a growth that isn't marked as still changing may later fall, or stop. By-products never return, one with a metal, Si or B but no C or H leaves no faster than its vapour pressure in that functional allows (where it isn't also a reactant, and the calculated solids and 100 Pa of O2 can make it up; RPBE's is often many powers of ten above the others', and can give false etching), and the face keeps its structure. In a cycle, residues stay on top and block the face, and a solid that their chemical potentials favour is only noted. The precursor was also run by itself, on the steps that all its cycles on this face share, and once more with its metal's carbides, nitrides, oxides and phosphides free to grow and one atomic layer of the film within reach. Any carbon of its own can also become graphite, with no barrier, in a third such run, and in no other. In those three its own O, and its N except on a nitride, are crowded as its other fragments are. No other solid has a surface of its own, so the model can miss the growth of an oxide that ends a real window. The cycles ended sooner only where they repeated exactly, or were very slow to integrate. Any others are marked as still changing if their deposit varied by over 5% plus 0.005 atoms a nm² in the last 30, unless they swing. A swing's mean can depend on the time steps. The metal and each calculated compound of the film's two elements can grow, with no barrier to nucleation or to mixing, though a bare metal atom reaches a compound only through its pure solid, and one atomic layer of the earlier film can react in each cycle, or in the whole of a reactant's run by itself. Many windows rest on that depth. Bare foreign adatoms that are under 1e-20 a site name no solid, unless the face also holds islands of them, or bare carbon chains.", "crowding": "A fragment's binding weakens as in DFT's layers of it, or of one with the same two or more atoms other than H, and steeply beyond the densest, which a small cell can make too sharp for a large ligand. Any other, and NH3, is raised by the layer's spreading pressure times its van der Waals footprint, and if it's volatile by at most its binding. Any attraction in DFT's layers is left out, unless single atoms gather into islands. A gas with a calculated vapour pressure counts as volatile above 1e-4 Pa, a sharp switch that can itself start or stop the growth. Only this cycle's own layers lend their curves, so another cycle on this face may crowd the same fragment differently. A molecule that may lie on top of the layer takes almost no room, so one that evaporates slowly can pile up past a layer. A metal complex's saddle is raised as its reactants are, and any other by the mean of its two sides. There are no hydrogen bonds between unlike species, so NH3 and H2O are hindered too much. In 5678 of our rev-vdW-DF2 calculations of a fragment or a saddle in a layer of another, made after this rule was chosen, the mean rise was 0.52 eV, and 0.80 eV by this rule, whose mean error was 0.50 eV (77% of the rises' mean size). 40% of those layers were of O, CO, Cl or F, and 75% on pure metals. A full layer can jam, since a step's products need their whole size in it, which can give a false lack of growth. Growth can be very sensitive to those sizes: making one residue 7% smaller cut one cycle's a hundredfold, and giving fragments that differ only in H their own sizes, in place of one, moved some onsets by over 200 K, in several functionals alike. The model also assumes that H crowds only H, that bare metal atoms crowd only each other, that a co-reactant's own O, N, halogen, Si, B, Al or Zn species crowd only each other (but for O beside a halide or oxide precursor), and that all the rest crowd each other. In DFT's layers those groups do crowd each other. The assumption stands in for a real layer's defects and for reactions on top of it, so the groups' amounts can add up to more than a real face holds. One further run has a single group."}, "checks_against_measurements": ["This model missed our pass mark against published processes (70% of each outcome right, and temperatures within 50 K, better than guessing their median and 75% in order). So did an earlier version, whose cases guided its changes. It ran at its own doses, on flat faces, and is fitted to no case, but wasn't built blind to any. Growth counted, self-limited or not, at any temperature that the paper tried, unless one foreign solid stayed favoured. The figures are rev-vdW-DF2's. Its new cases are too few for a pass. Of 6 processes that grew the metal, it grew it in 3, but all of those are just old cases with one more dose. In 6 that grew an oxide or a nitride, it grew no metal, but nothing else either. For 7 precursors, its temperatures of decomposition were a mean 219 K from the published ones (42% of the absolute temperature; +162 K with its sign), or 120 K (23%; +40 K) if their carbon can become graphite, against 85 K for guessing their median. Many of the published ones are only upper bounds, and one is disputed. On the old cases, which are no test of the changes, it grew the metal in 19 of the 24 that did (RPBE in 4, and rev-vdW-DF2 in 2 if every adsorbate crowds every other), and wrongly in 3 of the 11 that didn't. It was off by 78 K (16%; +58 K) in 18 lowest reported temperatures of growth, against 47 K for guessing, and by 267 K (50%; +255 K) in 8 of decomposition, or 126 K (24%; +37 K) with graphite, against 86 K. Temperatures outside 50 to 650 °C count as those ends, and without graphite 9 of the 15 precursors didn't decompose below 650 °C. Most of the processes that grew the metal burn the ligands of Ru, Rh or Ir, and none confirms the model's growth from a chloride, or of a silicide or an aluminide.", "The model also missed our pass mark on published processes for Co, Cu, Ni, Pt, W and four nitrides, with no silicide or aluminide among them. They were listed beforehand, but the model was then changed after runs on closely related cycles, and a few weren't calculated. In rev-vdW-DF2 it grew the metal in 13 of 15 that did (7 if every adsorbate crowds every other, and 4 in RPBE), though two of those were only a Cu precursor's own decomposition. The count stayed at 13 until more of nitrogen's steps were added, which made it 14, but that came after these results had been seen, so the gain is no test. It grew the metal in just 2 of 12 more that had been set aside as poorer tests. It grew a conducting nitride in 2 of 10 that did, and only from 450 °C. Of 28 that gave an oxide, another nitride or nothing, it wrongly grew the conductor in 11 (4 with that crowding), and nothing in 14. With O₂ or O₃ as the only co-reactant, all 12 processes of Co, Cu, Ni and W really gave oxides, but it gave the metal in 7. It was off by a mean 122 K (23% of the absolute temperature; +89 K with its sign) in 11 lowest reported temperatures of growth, most of all on the nitrides, against 79 K for guessing their median. In 11 temperatures of decomposition, many only bounds and none on Cu or Ni, it was off by 264 K (51%; +264 K), or 135 K (26%; +84 K) with graphite, against 66 K. Those figures count as 650 °C the 2 that didn't grow below that, and the 7 that didn't decompose (1 with graphite).", "Against the tabulated enthalpies of 26 whole reactions of 12 precursors (halides, carbonyls and RuO₄), for each molecule of precursor, the mean absolute error was 1.57 eV (47% of the mean size) in rev-vdW-DF2, 1.59 (47%) in r²SCAN+rVV10, 1.94 (57%) in optB88-vdW and 1.76 (52%) in RPBE. Every one was too far uphill in every method, so the methods' spread doesn't show this error. VASP repeated three of them in all but RPBE, and was a further 0.05 to 0.36 eV uphill (2% to 13% of the error). In rev-vdW-DF2, 93 differences between them of over 0.3 eV (5.1 on average) were 15% off, and 95% had the right sign. So rev-vdW-DF2 missed our pass mark (0.5 eV and 15%). For 3 that burn two precursors' ligands, the mean absolute error was 5.53 eV (8.9% of the mean size) in rev-vdW-DF2, 4.46 (7.1%) in r²SCAN+rVV10, 5.67 (9.1%) in optB88-vdW and 4.88 (7.8%) in RPBE. So rev-vdW-DF2 missed our pass mark (the same).", "Against 15 barriers of small molecules on Ru, Rh, Ir and NiAl, derived from measurements (three are those of functionals that match molecular beams, one of them RPBE), the mean absolute error was 0.41 eV (46% of the mean size) in rev-vdW-DF2, 0.50 (55%) in r²SCAN+rVV10, 0.35 (39%) in optB88-vdW and 0.16 (18%) in RPBE. On average rev-vdW-DF2 put the 7 from the gas 0.56 eV (77%) too low, the 5 splittings on the surface 0.29 eV (31%) too low and the 3 recombinations 0.28 eV (22%) too high. In rev-vdW-DF2, 29 differences between them of over 0.2 eV (0.87 on average) were 58% off, and 86% had the right sign. So rev-vdW-DF2 missed our pass mark (0.2 eV and 25%, with differences under 50% off and 85% right in sign). RPBE met it. Trends between faces are barely tested. No measured case had a halogen, a precursor or a large ligand, or was on Mo or a silicide.", "Against 9 binding energies of H, O and small molecules on Ru, Rh and Ir, derived from measurements, the mean absolute error was 0.33 eV (29% of the mean size) in rev-vdW-DF2, 0.49 (43%) in r²SCAN+rVV10, 0.33 (29%) in optB88-vdW and 0.29 (25%) in RPBE. In rev-vdW-DF2, all of them were too strong. RPBE's error is mostly that of NH₃ and two alkanes, which it binds too weakly or not at all. In rev-vdW-DF2, 7 differences between them of over 0.2 eV (0.61 on average) were 25% off, and 100% had the right sign. So rev-vdW-DF2 missed our pass mark (0.2 eV and 25%, with differences under 50% off and 85% right in sign). Trends between faces are barely tested. No measured case had a halogen, a precursor or a large ligand, or was on Mo or a compound."], "this_network": {"fragments": 46, "steps": {"with a saddle": 71, "with no saddle on their lowest proposed path": 3, "with an estimated top": 1, "dropped, since a fragment of theirs falls apart by itself": 1}, "layers": 10}, "how_steps_are_given": "Each functional's list is the reaction energy and the barrier (electronic, in eV), and log10 of the rate constant per second at 200, 300 and 400 °C. All are for the bare face, and count from reactants that lie apart, so crowding changes them. A rate is the constant times each reactant's coverage, and a landing's is for one site at its dose's pressure. The bonds and the prefactor are rev-vdW-DF2's, and the prefactor goes with the electronic barrier at 300 °C. The lists of fastest steps rank only scissions, chosen transfers and desorption, and not additions or most other reverse steps, which may be faster.", "cycle": {"simulation": "rev-vdW-DF2's at 50 °C", "outcome": "self-limited growth, off the film's composition; a dose converts or removes nearly all of the main solid within reach, so the amounts may depend on that assumed depth", "its last cycle's balance for each Cu atom, to two figures, without traces but with side reactions, which an endless supply of gas can make huge": "1.1 [AlH(CH3)2]2(g) + 0.11 AlH(CH3)2(g) + 0.28 [CuI]3(g) → 0.11 Cu9Al4(s) + 1.1 Al(CH3)3(g) + 0.65 Al(CH3)2I(g) + 0.17 Al(CH3)I2(g) + 1.2 H2(g)", "route": "One closed route along that cycle's net flows, for one unit of Cu9Al4. Others run beside it, so its net reaction needn't be the balance.", "net": {"reaction": "21/2 [AlH(CH3)2]2(g) + 3 [CuI]3(g) → Cu9Al4(s) + 8 Al(CH3)3(g) + 9 Al(CH3)2I(g) + 21/2 H2(g)", "electronic energy, and free energy at 200, 300 and 400 °C with each gas at 1 bar, in eV": {"rev-vdW-DF2": [-4.68, -14.73, -16.66, -18.6], "r²SCAN+rVV10": [-5.19, -15.24, -17.17, -19.11], "optB88-vdW": [-3.31, -13.36, -15.29, -17.23], "RPBE": [-3.35, -13.4, -15.33, -17.27]}, "agreement": "The functionals agree on the sign at 300 °C, where they differ by up to 1.88 eV, or 12% of its mean size.", "by_other_methods": {"about": "Enthalpy at 298 K, partly from measurement. The gases and the solid's free atoms are in each method, in Gaussians, with rev-vdW-DF2's vibrations. The atoms condense by their elements' measured enthalpies of sublimation (CRC Handbook, 2000), and a compound forms from its elements in rev-vdW-DF2. It has no spin–orbit coupling, whose lowering of a heavy atom would put deposition further downhill. No rate or simulation uses it. Against the tabulated enthalpies of 12 reductions of gaseous halides and oxides by H₂, the mean absolute error was 0.46 eV (20% of the mean size) in ωB97M-V, 0.55 (23%) in ωB97M(2) and 0.35 (15%) in CCSD(T). So ωB97M-V missed our pass mark (0.5 eV and 15%). On the 26 reactions by which the slabs' methods were checked, the mean absolute error was 0.72 eV (21% of the mean size) in ωB97M-V, 0.85 (25%) in ωB97M(2) and 0.32 (9.4%) in CCSD(T). On the 3 that burn ligands, the mean absolute error was 1.68 eV (2.7% of the mean size) in ωB97M-V, 1.68 (2.7%) in ωB97M(2) and 0.32 (2.1%) in CCSD(T) (on the 1 that gave a value). No scored case had Rh or Ir.", "enthalpy_at_25_°C_eV": {"CCSD(T)": -1.69, "ωB97M-V": -3.36, "ωB97M(2)": -1.26}}}, "doses": [{"dose": "[CuI]3", "sum": "3 [CuI]3(g) → 9 Cu(s) + 9 I*", "steps": [{"step": "[CuI]3(g) → 3 CuI*", "times": "3", "rev-vdW-DF2": [-4.62, 0.0, 3.5, 3.5, 3.5], "r²SCAN+rVV10": [-4.85, 0.0, 3.5, 3.5, 3.4], "optB88-vdW": [-4.72, 0.0, 3.5, 3.5, 3.4], "RPBE": [-3.12, 0.0, 3.5, 3.5, 3.5]}, {"step": "CuI* → Cu* + I*", "times": "9", "rev-vdW-DF2": [0.29, 0.41, 7.8, 8.6, 9.1], "r²SCAN+rVV10": [0.51, 5.7, 6.8, 7.6], "optB88-vdW": [0.23, 0.36, 8.4, 9.1, 9.5], "RPBE": [0.33, 0.45, 7.4, 8.3, 8.8], "bonds_at_the_saddle": "Cu–I 4.05 Å", "log10_prefactor": 12.2}, {"step": "Cu* → Cu(s)", "times": "9", "reaction_energy_eV": {"rev-vdW-DF2": -0.56, "r²SCAN+rVV10": -0.84, "optB88-vdW": -0.5, "RPBE": -0.47}}]}, {"dose": "AlH(CH3)2", "sum": "9 Cu(s) + 21/2 [AlH(CH3)2]2(g) + 9 I* → Cu9Al4(s) + 8 Al(CH3)3(g) + 9 Al(CH3)2I(g) + 21/2 H2(g)", "steps": [{"step": "[AlH(CH3)2]2(g) → 2 AlH(CH3)2*", "times": "21/2", "rev-vdW-DF2": [-1.96, 0.0, 4.8, 4.4, 2.9], "r²SCAN+rVV10": [-2.32, 0.0, 4.9, 4.8, 4.2], "optB88-vdW": [-1.93, 0.0, 4.8, 4.5, 3.1], "RPBE": [-0.69, 0.0, 4.7, 3.1, 1.2]}, {"step": "AlH(CH3)2* → AlH(CH3)* + CH3*", "times": "21", "note": "Its lowest proposed path had no saddle. Any further barrier is the height of a pose on that path over the lowest one.", "rev-vdW-DF2": [-0.3, 0.2, 12.0, 12.5, 12.8], "r²SCAN+rVV10": [-0.08, 0.32, 10.7, 11.4, 11.9], "optB88-vdW": [-0.39, 0.14, 12.6, 13.0, 13.1], "RPBE": [-0.43, 0.09, 13.0, 13.1, 13.1], "log10_prefactor": 14.2}, {"step": "AlH(CH3)* → Al(CH3)* + H*", "times": "12", "rev-vdW-DF2": [0.35, 0.82, 5.1, 6.6, 7.7], "r²SCAN+rVV10": [0.52, 0.92, 4.0, 5.7, 6.9], "optB88-vdW": [0.3, 0.86, 4.7, 6.3, 7.4], "RPBE": [0.29, 0.81, 5.3, 6.7, 7.8], "bonds_at_the_saddle": "Al–H 2.55 Å", "log10_prefactor": 13.8}, {"step": "AlH(CH3)* + I* → AlH(CH3)I*", "times": "9", "rev-vdW-DF2": [0.08, 0.31, 9.1, 9.7, 10.1], "r²SCAN+rVV10": [-0.04, 0.32, 9.0, 9.6, 10.1], "optB88-vdW": [0.11, 0.29, 9.3, 9.9, 10.3], "RPBE": [0.12, 0.35, 8.7, 9.3, 9.8], "bonds_at_the_saddle": "Al–I 3.31 Å", "log10_prefactor": 12.4}, {"step": "AlH(CH3)I* → Al(CH3)I* + H*", "times": "9", "note": "Its lowest proposed path had no saddle. Any further barrier is the height of a pose on that path over the lowest one.", "rev-vdW-DF2": [0.34, 0.56, 8.1, 9.2, 10.0], "r²SCAN+rVV10": [0.49, 0.72, 6.4, 7.8, 8.8], "optB88-vdW": [0.3, 0.52, 8.5, 9.5, 10.3], "RPBE": [0.31, 0.54, 8.3, 9.4, 10.1], "log10_prefactor": 14.1}, {"step": "Al(CH3)* → Al* + CH3*", "times": "4", "rev-vdW-DF2": [-0.15, 0.39, 7.7, 8.5, 9.0], "r²SCAN+rVV10": [-0.12, 0.43, 7.3, 8.1, 8.7], "optB88-vdW": [-0.17, 0.39, 7.8, 8.5, 9.0], "RPBE": [0.01, 0.63, 5.2, 6.3, 7.1], "bonds_at_the_saddle": "Al–C 3.16 Å", "log10_prefactor": 11.9}, {"step": "Al(CH3)I* + CH3* → Al(CH3)2I*", "times": "9", "rev-vdW-DF2": [0.08, 0.28, 8.9, 9.4, 9.7], "r²SCAN+rVV10": [-0.09, 0.18, 9.9, 10.2, 10.5], "optB88-vdW": [0.13, 0.31, 8.6, 9.1, 9.5], "RPBE": [0.2, 0.35, 8.1, 8.8, 9.2], "bonds_at_the_saddle": "Al–C 2.87 Å", "log10_prefactor": 11.8}, {"step": "Al(CH3)2I* → Al(CH3)2I(g)", "times": "9", "rev-vdW-DF2": [1.74, 1.74, 0.4, 3.5, 5.6], "r²SCAN+rVV10": [1.89, 1.89, -1.2, 2.1, 4.4], "optB88-vdW": [1.8, 1.8, -0.2, 3.0, 5.2], "RPBE": [0.77, 0.77, 10.7, 12.0, 12.8], "log10_prefactor": 18.8}, {"step": "Al(CH3)* + CH3* → Al(CH3)2*", "times": "8", "rev-vdW-DF2": [0.18, 0.55, 6.5, 7.5, 8.3], "r²SCAN+rVV10": [-0.06, 0.42, 7.9, 8.7, 9.2], "optB88-vdW": [0.29, 0.6, 6.0, 7.1, 7.9], "RPBE": [0.4, 0.7, 4.9, 6.2, 7.1], "bonds_at_the_saddle": "Al–C 3.56 Å", "log10_prefactor": 12.4}, {"step": "Al(CH3)2* + CH3* → Al(CH3)3*", "times": "8", "rev-vdW-DF2": [0.28, 0.33, 8.5, 9.1, 9.6], "r²SCAN+rVV10": [0.12, 0.24, 9.6, 10.0, 10.3], "optB88-vdW": [0.32, 0.35, 8.4, 9.0, 9.5], "RPBE": [0.28, 0.32, 8.7, 9.3, 9.7], "bonds_at_the_saddle": "Al–C 2.78 Å", "log10_prefactor": 12.1}, {"step": "Al(CH3)3* → Al(CH3)3(g)", "times": "8", "rev-vdW-DF2": [1.25, 1.25, 5.7, 7.9, 9.4], "r²SCAN+rVV10": [1.51, 1.51, 2.9, 5.6, 7.4], "optB88-vdW": [1.26, 1.26, 5.6, 7.8, 9.3], "RPBE": [0.37, 0.37, 13.0, 13.1, 13.1], "log10_prefactor": 18.9}, {"step": "3 Cu(s) + Al* → Cu3Al(s)", "times": "3", "reaction_energy_eV": {"rev-vdW-DF2": -0.91, "r²SCAN+rVV10": -1.19, "optB88-vdW": -0.76, "RPBE": -0.98}}, {"step": "3 Cu3Al(s) + Al* → Cu9Al4(s)", "reaction_energy_eV": {"rev-vdW-DF2": -0.64, "r²SCAN+rVV10": -0.93, "optB88-vdW": -0.5, "RPBE": -0.7}}, {"step": "2 H* → H2*", "times": "21/2", "rev-vdW-DF2": [0.36, 0.85, 4.6, 6.1, 7.2], "r²SCAN+rVV10": [0.34, 0.98, 3.3, 5.0, 6.2], "optB88-vdW": [0.46, 0.93, 3.8, 5.4, 6.6], "RPBE": [0.26, 0.89, 4.3, 5.8, 6.9], "bonds_at_the_saddle": "H–H 0.97 Å", "log10_prefactor": 13.6}, {"step": "H2* → H2(g)", "times": "21/2", "rev-vdW-DF2": [0.05, 0.05, 12.0, 12.0, 11.9], "r²SCAN+rVV10": [0.05, 0.05, 12.1, 12.0, 11.9], "optB88-vdW": [0.06, 0.06, 11.9, 11.9, 11.8], "RPBE": [-0.01, 0.0, 12.7, 12.5, 12.4], "log10_prefactor": 12.4}]}]}, "competing_reactions": {"fastest_steps_of_each_reactant_and_ligand": {"CuI*": [{"step": "CuI* → Cu* + I*", "values": "as above"}, {"step": "CuI* + Al* → AlI* + Cu*", "rev-vdW-DF2": [0.44, 6.0, 7.1, 7.9], "r²SCAN+rVV10": [0.59, 0.8, 4.0, 5.5, 6.5], "optB88-vdW": [0.41, 6.0, 7.1, 7.9], "RPBE": [0.47, 0.69, 5.1, 6.4, 7.3], "bonds_at_the_saddle": "Cu–I 3.56 Å, I–Al 3.33 Å", "log10_prefactor": 12.5}, {"step": "Al(CH3)2* + CuI* → Al(CH3)2I* + Cu*", "rev-vdW-DF2": [0.25, 0.72, 5.1, 6.4, 7.4], "r²SCAN+rVV10": [0.4, 0.83, 3.9, 5.4, 6.5], "optB88-vdW": [0.19, 0.69, 5.4, 6.7, 7.6], "RPBE": [0.27, 0.74, 4.8, 6.2, 7.2], "bonds_at_the_saddle": "Cu–I 3.23 Å, Al–I 3.86 Å", "log10_prefactor": 12.8}, {"step": "CuI* → CuI(g)", "rev-vdW-DF2": [3.3, 3.3, -18.4, -12.4, -8.3], "r²SCAN+rVV10": [3.64, 3.64, -22.0, -15.4, -10.8], "optB88-vdW": [3.33, 3.33, -18.7, -12.7, -8.5], "RPBE": [2.58, 2.58, -10.8, -6.1, -2.9], "log10_prefactor": 16.6}], "AlH(CH3)2*": [{"step": "AlH(CH3)2* → AlH(CH3)* + CH3*", "values": "as above"}, {"step": "AlH(CH3)2* → Al(CH3)2* + H*", "rev-vdW-DF2": [0.24, 0.68, 6.6, 7.8, 8.6], "r²SCAN+rVV10": [0.39, 0.74, 5.9, 7.2, 8.2], "optB88-vdW": [0.2, 0.74, 5.9, 7.2, 8.2], "RPBE": [0.26, 0.75, 5.8, 7.2, 8.1], "bonds_at_the_saddle": "Al–H 2.62 Å", "log10_prefactor": 13.7}, {"step": "AlH(CH3)2* + CuI* → AlH(CH3)2I* + Cu*", "rev-vdW-DF2": [0.53, 2.0, 4.0, 5.4], "r²SCAN+rVV10": [0.85, 1.37, -1.1, 1.4, 3.2], "optB88-vdW": [0.37, 0.97, 3.1, 4.9, 6.2], "RPBE": [0.39, 1.04, 2.4, 4.3, 5.7], "bonds_at_the_saddle": "Cu–I 4.05 Å, Al–I 2.86 Å", "log10_prefactor": 13.4}, {"step": "AlH(CH3)2* → AlH(CH3)2(g)", "rev-vdW-DF2": [1.75, 1.75, 0.3, 3.3, 5.5], "r²SCAN+rVV10": [2.03, 2.03, -2.7, 0.9, 3.4], "optB88-vdW": [1.75, 1.75, 0.3, 3.4, 5.5], "RPBE": [1.03, 1.03, 8.1, 9.8, 10.9], "log10_prefactor": 18.8}], "CH3*": [{"step": "CH3* → CH2* + H*", "rev-vdW-DF2": [0.47, 1.75, -4.9, -2.0, 0.1], "r²SCAN+rVV10": [0.65, 1.89, -6.4, -3.1, -0.9], "optB88-vdW": [0.37, 1.79, -5.3, -2.3, -0.1], "RPBE": [1.88, -6.2, -3.0, -0.8], "bonds_at_the_saddle": "C–H 1.62 Å", "log10_prefactor": 13.5}, {"step": "CH3* → CH3(g)", "rev-vdW-DF2": [2.46, 2.46, -9.4, -5.0, -2.0], "r²SCAN+rVV10": [2.31, 2.31, -7.8, -3.7, -0.9], "optB88-vdW": [2.5, 2.5, -9.7, -5.3, -2.2], "RPBE": [2.09, 2.09, -5.4, -1.8, 0.8], "log10_prefactor": 16.6}]}, "the_precursor_alone": {"about": "One dose and purge of the precursor on the clean face at 400 °C, in rev-vdW-DF2's simulation.", "gases_given_off_less_taken_up_per_nm2": {"I2(g)": 66000, "[CuI]3(g)": -44000, "[CuI]4(g)": -28, "I(g)": 12, "AlI3(g)": 7.2, "[CuI]2(g)": -0.34, "CuI(g)": -0.19}, "left_on_each_nm2": {"Cu*": 8.2, "I*": 5.5, "AlI3*": 0.26, "CuI*": 0.11}, "doubt": "For its gases to leave at 400 °C, the model's crowding has to weaken their binding: I2's by at least 1.6 eV and I's by at least 1.0 eV. On a real face they may stay, or react in another way.", "one_of_its_routes": "[CuI]3(g) → 3 Cu(s) + 3/2 I2(g)", "steps": [{"step": "[CuI]3(g) → 3 CuI*", "values": "as above"}, {"step": "CuI* → Cu* + I*", "times": "3", "values": "as above"}, {"step": "2 I* → I2(g)", "times": "3/2", "note": "No minimum was found for I2*, whose pieces stand for it.", "rev-vdW-DF2": [3.84, 3.84, -25.0, -18.0, -13.1], "r²SCAN+rVV10": [4.01, 4.01, -26.8, -19.5, -14.4], "optB88-vdW": [3.96, 3.96, -26.3, -19.1, -14.1], "RPBE": [3.15, 3.15, -17.7, -12.0, -8.0], "log10_prefactor": 15.8}, {"step": "Cu* → Cu(s)", "times": "3", "values": "as above"}]}, "by_thermodynamics": {"about": "Each reactant's most favourable overall reaction by itself or with the film, whatever its rate, among the calculated solids and this network's gases, by rev-vdW-DF2's free energy at 300 °C.", "[CuI]3": {"reaction": "21/5 CuAl(s) + [CuI]3(g) → 4/5 Cu9Al4(s) + AlI3(s)", "electronic energy, and free energy at 200, 300 and 400 °C with each gas at 1 bar, in eV": {"rev-vdW-DF2": [-3.82, -2.83, -2.64, -2.46], "r²SCAN+rVV10": [-4.36, -3.38, -3.19, -3.01], "optB88-vdW": [-3.97, -2.98, -2.79, -2.61], "RPBE": [-1.96, -0.97, -0.78, -0.6]}, "agreement": "The functionals agree on the sign at 300 °C, where they differ by up to 2.41 eV, or 103% of its mean size."}, "AlH(CH3)2": {"reaction": "AlH(CH3)2(g) → 1/4 Al4C3(s) + H2(g) + 5/4 CH4(g)", "electronic energy, and free energy at 200, 300 and 400 °C with each gas at 1 bar, in eV": {"rev-vdW-DF2": [-1.36, -1.75, -1.82, -1.89], "r²SCAN+rVV10": [-1.48, -1.88, -1.94, -2.01], "optB88-vdW": [-1.33, -1.72, -1.79, -1.85], "RPBE": [-0.99, -1.39, -1.45, -1.52]}, "agreement": "The functionals agree on the sign at 300 °C, where they differ by up to 0.49 eV, or 28% of its mean size."}}, "decomposition_in_the_gas": {"method": "Single points in Gaussian bases in our DFT code, on PBE0-D3(BJ) structures, for the single steps that a search with the learned potential OrbMol-v2 found likeliest. Saddles have transition-state theory's rates, and bonds that break without one a ceiling, from rejoining at every collision. The rates are for 10 Pa of the vapour in 100 Pa of N2, and are forward ones alone, so less is lost where the products rejoin. Surfaces, chains and routes of several steps aren't counted, and can be far faster. Against 5 measured rates of silanes' and aluminium alkyls' eliminations at high pressure, the rates were off by a mean factor of 18.1 in ωB97M-V, 19.8 in PBE0-D3(BJ) and 86.0 in r²SCAN-D4. As free-energy barriers, in ωB97M-V, 8 differences between them of over 0.2 eV (0.68 on average) were 29% off, and 100% had the right sign. So ωB97M-V missed our pass mark (tenfold, with differences under 50% off and 85% right in sign). No transition metal's rate was checked, nor the slowing at low pressure. These rates aren't in the simulation.", "[CuI]3": {"fastest_at_400_°C": "CuI → Cu + I", "doubts": ["These are the rates of the route through single CuI alone, and neither the vapour's rate nor a ceiling on it: at 300 °C it's mostly oligomers, which may decompose far faster by themselves."], "log10 of the calculated channels' forward rate per second at 200, 300 and 400 °C": {"ωB97M-V": [-33.1, -24.8, -18.9], "PBE0-D3(BJ)": [-33.4, -25.0, -19.1], "r²SCAN-D4": [-36.4, -27.5, -21.3], "ωB97M(2)": [-36.5, -27.6, -21.3]}, "notes_on_the_results": {"doubts": ["The splitting of Cu2I2 or Cu3I3 or Cu4I4 isn't counted as decomposition. In ωB97M-V, under 0.1% of the formula units in 10 Pa are single CuI at 100 °C, and under 0.1% at 400 °C. The total lacks their reactions with each other, and the oligomers' own channels."]}}, "AlH(CH3)2": {"fastest_at_400_°C": "AlH(CH3)2 → AlH(CH3) + CH3", "log10 of a ceiling on the calculated channels' forward rate per second at 200, 300 and 400 °C": {"ωB97M-V": [-20.9, -14.0, -9.5], "PBE0-D3(BJ)": [-19.9, -12.5, -7.8], "r²SCAN-D4": [-18.8, -11.5, -6.9], "ωB97M(2)": [-21.1, -13.9, -9.3], "CCSD(T)": [-20.2, -13.2, -8.7]}, "notes_on_the_results": {"doubts": ["The splitting of Al2H2(CH3)4 or Al3H3(CH3)6 isn't counted as decomposition. In ωB97M-V, under 0.1% of the formula units in 10 Pa are single AlH(CH3)2 at 100 °C, and 99.9% at 400 °C. The total lacks their reactions with each other, and the oligomers' own channels."]}}}}, "simulated_growth": {"about": "Simulated every 25 °C. Growth is the metal's atoms a nm² in the last cycle, and counts from 0.15. It's unlimited, as in chemical vapour deposition, if it's over 30 or if a dose of the precursor by itself still deposits over a quarter as much after 200 to 1,900 s of it, on the shared steps, which lack any traps or routes that this cycle's add. That deposit may then still be changing, by tenfold or more. What one reactant deposits otherwise is named at about that share, and etching is a net loss of the metal. Such rates assume an endless supply of gas. Self-limited growth needn't be saturated, since the cycle may clear the residues that stop a reactant by itself. A window is where growth is self-limited, the metal's share of the deposit is within 9 at.% of the film's, the precursor doesn't go on depositing with its residues, and no foreign solid is named. One is named only if it's favoured at the end of every dose (in unlimited growth, of the precursor's), among the elements and the incomplete set of compounds, nearly all binary, that were calculated. The face also has to hold over one atom a nm² of each of its foreign elements, even if only in whole ligands, so a solid may be favoured within a window too. Of several, the one that gains most for each of its atoms is named, though another may be more stable. Where the cycles swing, and no solid passes that test in all of them, one that passes it in over half of them is named. All four functionals put every checked deposition from a halide, a carbonyl or RuO4 too far uphill, by about half of its enthalpy's mean size, so a lack of growth, or etching, may be false even where they agree.", "doubt": "For this halide the functionals may err downhill. rev-vdW-DF2's enthalpy of 1/4 [CuI]4(g) → Cu(s) + 1/2 I2(g) at 25 °C is 0.16 eV, 62% under ωB97M-V's 0.42 (which uses the metal's measured sublimation), and optB88-vdW's is near it. So their growth, above all by the precursor alone, may be false or begin too cold. Any metal from the precursor by itself grows at this compound face's rates, though it would soon cover the face, so such growth may be false. AlI3 leaves as fast as its vapour pressure in the model allows at 75 °C in optB88-vdW. That rate is an upper bound, and the pressure can be several powers of ten off, so any etching, onset or end of growth there is unsure. In rev-vdW-DF2 CuI's dose is over 10,000 times its vapour pressure at 50 to 175 °C, so it would probably just condense there. The model doesn't let it, so any growth there may be false. In rev-vdW-DF2 at 50 to 200 °C a dose converts or removes nearly all of the main solid in the one layer within reach, so with a deeper reach it might go on.", "rev-vdW-DF2": {"outcomes": {"50 °C": "self-limited growth, off the film's composition; a dose converts or removes nearly all of the main solid within reach, so the amounts may depend on that assumed depth", "75 °C": "unlimited growth; a dose converts or removes nearly all of the main solid within reach, so the amounts may depend on that assumed depth", "100 to 200 °C": "unlimited growth, off the film's composition; a dose converts or removes nearly all of the main solid within reach, so the amounts may depend on that assumed depth; the co-reactant by itself, from the clean face, goes on depositing its own metal", "225 to 625 °C": "unlimited growth, off the film's composition; the co-reactant by itself, from the clean face, goes on depositing its own metal", "650 °C": "unlimited growth, off the film's composition, with solid C favoured; the co-reactant by itself, from the clean face, goes on depositing its own metal"}, "°C": [100, 150, 200, 250, 300, 350, 400], "Cu in a cycle": [65, 100, 380, 2300, 12000, 43000, 120000], "Al in a cycle": [130, 1600, 20000, 160000, 860000, 3100000, 4400000], "Cu from the precursor alone": [1.3, 28, 330, 2400, 12000, 44000, 130000], "atoms from AlH(CH3)2 alone, in one dose after a long exposure of the clean face": [52, 1500, 19000, 160000, 840000, 3100000, 4400000], "where_the_layer_swings_from_cycle_to_cycle_so_that_the_last_ones'_mean_is_given": "100 °C"}, "r²SCAN+rVV10": {"outcomes": {"50 to 100 °C": "self-limited growth, off the film's composition", "125 °C": "self-limited growth, off the film's composition; a dose converts or removes nearly all of the main solid within reach, so the amounts may depend on that assumed depth", "150 °C": "unlimited growth, with solid CuI favoured; a dose converts or removes nearly all of the main solid within reach, so the amounts may depend on that assumed depth; the co-reactant by itself, from the clean face, goes on depositing its own metal", "175 to 200 °C": "unlimited growth, off the film's composition, with solid CuI favoured; a dose converts or removes nearly all of the main solid within reach, so the amounts may depend on that assumed depth; the co-reactant by itself, from the clean face, goes on depositing its own metal", "225 to 250 °C": "unlimited growth, off the film's composition; a dose converts or removes nearly all of the main solid within reach, so the amounts may depend on that assumed depth; the co-reactant by itself, from the clean face, goes on depositing its own metal", "275 to 650 °C": "unlimited growth, off the film's composition; the co-reactant by itself, from the clean face, goes on depositing its own metal"}, "°C": [100, 150, 200, 250, 300, 350, 400], "Cu in a cycle": [15, 32, 110, 470, 2600, 11000, 42000], "Al in a cycle": [1.9, 32, 370, 4900, 39000, 220000, 970000], "Cu from the precursor alone": [0.1, 2.9, 44, 410, 2500, 11000, 42000], "atoms from AlH(CH3)2 alone, in one dose after a long exposure of the clean face": [0.27, 11, 300, 4600, 37000, 210000, 940000]}, "optB88-vdW": {"outcomes": {"50 °C": "self-limited growth, off the film's composition; a dose converts or removes nearly all of the main solid within reach, so the amounts may depend on that assumed depth", "75 °C": "unlimited growth, off the film's composition, with solid CuI favoured; a dose converts or removes nearly all of the main solid within reach, so the amounts may depend on that assumed depth", "100 °C": "unlimited growth, with solid CuI favoured; a dose converts or removes nearly all of the main solid within reach, so the amounts may depend on that assumed depth", "125 to 200 °C": "unlimited growth, off the film's composition, with solid CuI favoured; a dose converts or removes nearly all of the main solid within reach, so the amounts may depend on that assumed depth; the co-reactant by itself, from the clean face, goes on depositing its own metal", "225 to 275 °C": "unlimited growth, off the film's composition, with solid C favoured; the co-reactant by itself, from the clean face, goes on depositing its own metal", "300 to 350 °C": "unlimited growth, off the film's composition; the co-reactant by itself, from the clean face, goes on depositing its own metal", "375 to 650 °C": "unlimited growth, off the film's composition, with solid C favoured; the co-reactant by itself, from the clean face, goes on depositing its own metal"}, "°C": [100, 150, 200, 250, 300, 350, 400], "Cu in a cycle": [56, 98, 220, 920, 5200, 21000, 58000], "Al in a cycle": [56, 380, 4300, 39000, 220000, 810000, 2200000], "Cu from the precursor alone": [0.46, 11, 140, 1100, 6000, 23000, 67000], "atoms from AlH(CH3)2 alone, in one dose after a long exposure of the clean face": [9.0, 270, 4100, 38000, 220000, 790000, 2200000]}, "RPBE": {"outcomes": {"50 °C": "self-limited growth, off the film's composition", "75 °C": "growth; a dose converts or removes nearly all of the main solid within reach, so the amounts may depend on that assumed depth; the co-reactant by itself, from the clean face, goes on depositing its own metal", "100 °C": "the cycles deposit an excess of the co-reactant's metal, off the film's composition; a dose converts or removes nearly all of the main solid within reach, so the amounts may depend on that assumed depth; the co-reactant by itself, from the clean face, goes on depositing its own metal", "125 to 575 °C": "unlimited growth, off the film's composition; a dose converts or removes nearly all of the main solid within reach, so the amounts may depend on that assumed depth; the co-reactant by itself, from the clean face, goes on depositing its own metal", "600 to 650 °C": "unlimited growth, off the film's composition; the co-reactant by itself, from the clean face, goes on depositing its own metal"}, "°C": [100, 150, 200, 250, 300, 350, 400], "Cu in a cycle": [29, 58, 67, 68, 69, 74, 85], "Al in a cycle": [60, 910, 7200, 33000, 130000, 210000, 210000], "Cu from the precursor alone": [0, 0.0066, 0.061, 0.38, 1.6, 5.8, 17], "atoms from AlH(CH3)2 alone, in one dose after a long exposure of the clean face": [44, 880, 7200, 33000, 130000, 210000, 210000]}, "rev-vdW-DF2, if every adsorbate crowds every other": {"50 to 75 °C": "no growth of CuAl", "100 °C": "unlimited growth, off the film's composition", "125 to 150 °C": "unlimited growth, off the film's composition; a dose converts or removes nearly all of the main solid within reach, so the amounts may depend on that assumed depth", "175 °C": "unlimited growth, off the film's composition", "200 to 300 °C": "unlimited growth", "325 to 650 °C": "unlimited growth, off the film's composition; the co-reactant by itself, from the clean face, goes on depositing its own metal"}, "rev-vdW-DF2, if a metal atom can join or leave the film with one halogen, as at a kink": {"50 °C": "self-limited growth, off the film's composition; a dose converts or removes nearly all of the main solid within reach, so the amounts may depend on that assumed depth", "75 °C": "unlimited growth; a dose converts or removes nearly all of the main solid within reach, so the amounts may depend on that assumed depth", "100 to 200 °C": "unlimited growth, off the film's composition; a dose converts or removes nearly all of the main solid within reach, so the amounts may depend on that assumed depth; the co-reactant by itself, from the clean face, goes on depositing its own metal", "225 to 625 °C": "unlimited growth, off the film's composition; the co-reactant by itself, from the clean face, goes on depositing its own metal", "650 °C": "unlimited growth, off the film's composition, with solid C favoured; the co-reactant by itself, from the clean face, goes on depositing its own metal"}}, "one_simulated_cycle": {"about": "Cycle 41 of rev-vdW-DF2's simulation at 50 °C, on each nm². Only the largest amounts are given.", "doses": [{"dose": "[CuI]3", "gases_given_off_less_taken_up": {"H2(g)": 6.7, "[CuI]3(g)": -5.7, "Al(CH3)I2(g)": 3.3, "Al(CH3)2I(g)": 2.5, "[CuI]4(g)": -0.74, "AlH(CH3)I(g)": 0.41, "AlH(CH3)2(g)": 0.12}, "left_after_its_purge": {"Cu*": 8.1, "I*": 5.3, "Al(CH3)I2*": 2.6, "CH3*": 0.58, "H*": 0.19}, "change_in_solids": {"Cu(s)": 11, "Cu3Al(s)": 3.6, "Cu9Al4(s)": -1.1, "CuAl(s)": -0.024}}, {"dose": "AlH(CH3)2", "gases_given_off_less_taken_up": {"[AlH(CH3)2]2(g)": -22, "Al(CH3)3(g)": 21, "H2(g)": 17, "Al(CH3)2I(g)": 10, "AlH(CH3)2(g)": -2.3, "[AlH(CH3)2]3(g)": -0.0067}, "left_after_its_purge": {"AlH2(CH3)*": 5.6, "CH3*": 4.1, "AlH(CH3)*": 2.4, "H*": 0.52}, "change_in_solids": {"Cu(s)": -11, "Cu3Al(s)": -3.6, "Cu9Al4(s)": 3.3, "CuAl(s)": 0.069}}]}, "simulated_window_up_to_400_°C": {"rev-vdW-DF2": "none", "r²SCAN+rVV10": "none", "optB88-vdW": "none", "RPBE": "none", "agreement": "No functional has one.", "rev-vdW-DF2, if every adsorbate crowds every other": "none", "rev-vdW-DF2, if a metal atom can join or leave the film with one halogen, as at a kink": "none", "self-limited growth, without the window's other conditions": {"rev-vdW-DF2": "50 °C", "r²SCAN+rVV10": "50 to 125 °C", "optB88-vdW": "50 °C", "RPBE": "50 °C"}}}